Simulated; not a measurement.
{"formula": "Pa2AmO6", "space_group": "P-3m1", "property": "plasma frequency and Fermi velocity", "method": {"name": "r²SCAN", "program": "The DFT code and BoltzTraP2 26.3.1", "known_error": "In our tests on 28 metals, its plasma frequencies missed the measured ones by 13% in the median and were mostly too high, most of all in the magnets Fe and FeSn, at 1.7 and 2.6 times the measured."}, "notes": ["BoltzTraP2 interpolated the bands from 614 irreducible k-points. The sums over the Fermi surface are at 300 K, without spin–orbit coupling, averaged over magnetic domains. The plasma frequency is Drude's, unscreened. All electrons are taken to have one mean free path λ, which isn't calculated. Correlations that make electrons heavier are left out.", "In reality an actinide's 5f bands are much changed by spin–orbit coupling and by correlation, which are left out, so these figures are only a rough guide wherever those bands reach the Fermi level.", "These are the figures of the magnetic order that is given, and can change much with that order.", "The remaining notes are on the crystal's structure and ground state.", "Nearly all the compounds of Am from which the hull is built are copies of like elements' compounds, so a missing competing phase is likelier than usual.", "Few compounds of Pa have been made, so a missing competing phase is likelier than usual.", "A partly filled 5f shell has several states in r²SCAN, and a calculation can end in one that is up to 0.1 eV per atom above the lowest, with another gap and another ranking of the magnetic orders. In our tests against measurement, r²SCAN bound trivalent americium too weakly, by about 0.8 eV for each Am atom, and tetravalent by 0.4. So it can make americium divalent where it really isn't.", "The ground state's moments on americium are the spins alone, without the orbital moments that spin–orbit coupling brings. In trivalent americium, the usual kind, the orbital moment cancels the spin, so americium may really have no moment.", "r²SCAN can give a metal moments that are too large, or that the real one lacks, and can choose the wrong order."], "caution": "The crystal's structure or ground state is in some doubt; see the notes after the results.", "values": {"plasma_frequency_eV": 1.13, "rms_fermi_velocity_1e5_m_per_s": 1.16, "resistivity_times_mean_free_path_1e-16_ohm_m2": 48.0, "lowest_plasma_frequency_eV": 0.97, "highest_plasma_frequency_eV": 1.2, "resistivity_times_mean_free_path_along_best_axis_1e-16_ohm_m2": 43.0, "resistivity_times_mean_free_path_along_worst_axis_1e-16_ohm_m2": 62.6}, "structure": {"cell": {"a": 3.897, "c": 9.343}, "sites": [["Pa", "2d", "1/3", "2/3", 0.3316], ["Am", "1a", 0, 0, 0], ["O", "2c", 0, 0, 0.2693], ["O", "2d", "1/3", "2/3", 0.1028], ["O", "2d", "1/3", "2/3", 0.5823]], "relaxed_in": "r²SCAN", "starting_structure": "a guess, made by putting other elements into another crystal's structure, with its cell estimated from like compounds, by learned potentials and a fit to DFT's volumes"}, "ground_state": {"method": "r²SCAN", "program": "dft", "energy_above_hull_meV_per_atom": 6, "magnetic_order": "antiferromagnetic"}, "notes_on_the_results": {"notes": ["The plasma frequency is 1.20 eV in the ab plane and 0.97 along c, with a root mean square of 1.13. On their own k-mesh, these sums have 0.49 states per eV and atom at the Fermi level.", "The resistivity times λ is 43.0 × 10⁻¹⁶ Ω m² in the ab plane and 62.6 along c, with a harmonic mean of 48.0.", "The remaining notes are on the crystal's structure and ground state.", "r²SCAN puts the filled 5f levels of protactinium and americium too high and the empty ones too low, which can close a gap. Such salts are usually insulators, so the real crystal may well have a gap.", "Spin–orbit coupling takes the ground state's density of states at the Fermi level from 0.50 to 0.82 per eV per atom. So large a change may come from a sharp peak, and is then unreliable."]}, "run_times": {"this_property": ["r²SCAN single point with band energies, 5 runs (18 atoms, 576 k-points, spin-polarised): from 1.7 min (bands at 238 k-points) to 8.2 min (bands at 614 k-points) on 16 vCPUs, summing to 26 min.", "BoltzTraP2, band interpolation and Boltzmann transport, 3 runs (18 atoms, 18 bands): from 5 s (614 irreducible k-points) to 7 s (238 irreducible k-points) on 4 vCPUs (AMD EPYC), summing to 18 s.", "Together these used 7.1 vCPU-hours."]}}